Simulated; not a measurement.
{"formula": "BaMg(CO3)2", "space_group": "R-3c", "property": "point defect", "of": {"defect": "Ba vacancy"}, "method": {"name": "r²SCAN supercell at one k-point, searched from several starting structures in PBEsol, corrected for its size, and set against HSE06's band edges", "program": "VASP 6.6.1, with our DFT code for the band edges and the permittivity, and pydefect 0.10.1 for the correction", "known_error": "This sort of defect wasn't checked systematically, but donors' levels deeper than 0.1 eV were 0.4 eV from measured ones on average, and anion vacancies' 0.6 eV, and localised holes were up to 0.8 eV too deep; formation energies were 0.5 eV off for Schottky and Frenkel pairs, nearly all in halides, and a like calculation of neutral oxygen vacancies was 0.8 eV off."}, "notes": ["Charges from +2 to −2 were calculated, in a supercell of 80 atoms whose images lie 10.0 Å apart. There, at one mean-value k-point, away from Γ, VASP relaxed 26 defect structures with PBEsol, and then, with r²SCAN, the best at each charge that the defect held. A relaxation stops, often at its first step in the second functional, once it is predicted to gain under 4 meV more in the first or 8 meV in the second, and that gain is counted. One that runs out of steps may have up to 50 meV left. The size correction (after Kumagai and Oba) uses a static permittivity of 8.6 to 13.8 by axis.", "The remaining notes are on the crystal's structure and ground state.", "The gap in r²SCAN is typically 20 to 30% too narrow, by our tests."], "caution": "Some of these results are doubtful; see the notes after them.", "structure": {"cell": {"a": 5.025, "c": 33.491}, "sites": [["Ba", "6a", 0, 0, 0.25], ["Mg", "6b", 0, 0, 0], ["C", "12c", 0, 0, 0.1306], ["O", "36f", 0.0418, 0.482, 0.2962]], "relaxed_in": "r²SCAN", "starting_structure": "a calculated one from the Materials Project"}, "values": {"host_band_gap_eV": 6.28, "stable_charges": [0, -1, -2], "further_charges_may_be_stable": true, "transition_levels": [{"charges": "0/-1", "above_valence_band_eV": null, "below_conduction_band_eV": null}, {"charges": "-1/-2", "above_valence_band_eV": 2.13, "below_conduction_band_eV": 4.15, "kind": "hole localised at the defect"}], "formation_energy_with_fermi_level_at_valence_band_top_eV": {"0": null, "-1": 3.93, "-2": 6.06}, "formation_energy_with_fermi_level_in_mid_gap_eV": -0.22, "growth_for_these_energies": {"favours_the_defect": "most", "chemical_potentials_from_elements_at_0_K_eV": {"Ba": -7.06}, "in_equilibrium_with": ["O₂ gas at 1000 K and 1 bar", "solid BaCO₃ from the Materials Project", "solid CO₂ from the Materials Project"]}, "opposite_growth": {"chemical_potentials_from_elements_at_0_K_eV": {"Ba": -4.59}, "in_equilibrium_with": ["elemental C", "solid BaCO₃ from the Materials Project", "solid MgCO₃ from the Materials Project", "solid MgO from the Materials Project"], "adds_to_formation_energy_eV": 2.47}, "unpaired_electrons": {"-1": 1, "-2": 0}, "capture_of_a_carrier": {"charge_before": -1, "captures": "electron", "zero_phonon_line_eV": 4.15, "relaxation_energy_eV": 1.45, "mean_phonon_energy_meV": 87, "huang_rhys_factor": null, "classical_barrier_to_nonradiative_capture_eV": 1.26, "emission_peak_if_radiative_eV": 2.7, "emission_width_at_300_K_eV": 0.87}}, "ground_state": {"method": "r²SCAN", "program": "our DFT code", "energy_above_hull_meV_per_atom": 1, "magnetic_order": "none"}, "notes_on_the_results": {"notes": ["Aligned by the mean electrostatic potential, HSE06's valence-band top lies 0.90 eV below r²SCAN's, and its conduction-band bottom 0.44 eV above r²SCAN's, whose gap is 4.94 eV with the supercell's settings. Unless it is said below, a deep level stays put while those edges move, so its depth changes by that edge's shift.", "The level (0/−1) isn't given: a further hole may well be held like the one before it, but this method can't show how deeply. At the level (−1/−2) the hole is localised on and around one O (one with 1 Ba, 1 C and 1 Mg neighbours). Its energy is taken from the orbital that it empties, in the distorted cell with that orbital filled, since r²SCAN would spread it out, and moves with the valence-band top from r²SCAN to HSE06. It isn't known whether the defect can turn positive.", "At a charge of −2, its 12 nearest O (at first 2.79 to 3.12 Å away) move about 0.15 Å outwards, and its 6 nearest C (at first 3.30 Å away) move about 0.05 Å outwards. At a charge of −1 the defect has the localised hole. 58% of its orbital is on one O, with 39% in all on two more O nearby. The first O's bond to C, of 1.27 Å, lengthens by 0.02 Å, its bond to Mg, of 1.99 Å, lengthens by 0.19 Å, and its bond to Ba, of 3.16 Å, lengthens by 0.29 Å. The O moves 0.24 Å relative to those neighbours.", "At a charge of −1 the defect can capture an electron from the conduction-band bottom, which frees 4.15 eV. The atoms then move, by 5.4 amu^½ Å in mass-weighted distance, and give 1.45 eV to phonons, so the emission peaks at 2.70 eV. Of that relaxation, 0.50 eV is the correction for the cell's size, mostly for the ions' polarisation beyond it. The motion and its forces are only those within the cell. By the forces that set off that motion, the phonons' mean energy is 87 meV, and so the Huang–Rhys factor is 17. That makes the band 0.84 eV wide at half its height in the cold, and 0.87 eV at 300 K. The two states' parabolas cross 1.3 eV up, which is the classical barrier to capture without light. Any error in HSE06's gap passes into these energies. Stiff modes rule the phonons' mean energy, and far softer ones the atoms' motion, so that Huang–Rhys factor can't be trusted. The electron is taken from its band's edge, though by this method it first traps itself in this crystal, by 1.67 eV, which would lower the zero-phonon line by as much. In our tests in GaN, this method's emission peaks were 0.15 to 0.9 eV too low.", "At a charge of +2 at least one starting structure didn't settle, or rearranged the whole cell, and is left out. At a charge of 0 or above, the vacancy's holes can bond the anions around it in many ways. So further starting structures brought those anions together, or moved one towards the empty site. The most promising new structures, if any, were also relaxed in r²SCAN, and count where it finds them clearly lower. A still lower one isn't ruled out.", "These further numbers aren't settled. By r²SCAN's own states, at +1, 0, −1 and −2, without the trapped one, (0/−2) lies 0.74 eV above the valence-band top, and the metastable (0/−1) lies 0.81 eV above the valence-band top. A carrier in a wide orbital is counted from its band edge there, and moves with it from r²SCAN to HSE06. The energy of so spread a hole depends on the cell. At its one k-point, the perfect crystal's highest filled level lies 0.12 eV below the valence-band top.", "By this method a hole also traps itself in the perfect crystal, by 0.89 eV, so no more than the rest of its depth binds it to the defect.", "These numbers aren't settled, and are only for information. With the Fermi level at the valence-band top, the formation energy came out at 3.69 eV or less at a charge of 0. A bound isn't a run's energy, but that of the next charge with a weakly bound carrier added.", "O₂ is taken as no richer than at 1000 K and 1 bar, and all else is at 0 K. With the Fermi level less than 3.25 eV below the conduction-band bottom its energy is below zero, so it would form until it had pushed the Fermi level back.", "HSE06 often makes so wide a gap too narrow, by a few tenths of an eV or, in the widest, by over 2 eV, so levels may lie further from one edge or both than is given, and one just inside the true gap may be missed. The edges' error also passes into the formation energies of charged states, and of those with a shallow or localised carrier."]}, "run_times": {"this_property": ["Our DFT code, r²SCAN single point (20 atoms, 49 k-points): 8 s on 4 vCPUs (AMD EPYC).", "Our DFT code, HSE06 single point (20 atoms, 25 k-points): 23 s on 16 vCPUs (AMD EPYC).", "Our DFT code, r²SCAN single point with band energies (20 atoms, 100 k-points, bands at 4 k-points): 11 s on 4 vCPUs (AMD EPYC).", "Our DFT code, r²SCAN DFPT Γ-point phonons, permittivity and Born charges with their ground state (20 atoms, 49 k-points, further k-points of its own for the field's response): 29 s on 16 vCPUs (AMD EPYC).", "pydefect, finite-size charge corrections, 27 runs: 2 to 7 s each on 4 vCPUs, summing to 72 s.", "Its runs, timed or not, include those on the perfect crystal, and any on an element, but not those behind its hull of competing phases."]}}